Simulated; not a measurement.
{"formula": "Sc2TaIr5B2", "space_group": "P4/mbm", "property": "optical response and colour of a metal", "method": {"name": "r²SCAN", "program": "dft", "known_error": "In our tests on 21 metals, its reflectance near 633 nm missed the measured one by 4 percentage points in the median, but by 19 to 28 in copper, TiN and AuAl₂, and in an earlier test by 38 in VN."}, "notes": ["The spectrum is that of independent particles, without local fields or spin–orbit coupling. The free electrons' damping isn't calculated, but taken as 0.1 eV. The transitions between bands are smeared by 0.1 eV, and their lifetimes, which would smooth peaks and dips, are left out.", "A reflectance is a flat surface's at normal incidence, and the colour is that of its mirror reflection in daylight. They and ε are means over polarisations. The film is free-standing and has that mean ε, and the sunlight is AM1.5G. The sphere is far smaller than the wavelength, and a value for a range is a mean over photon energy.", "The lowest plasmon is taken as the first energy at which ε₁ rises through zero with an ε₂ under 2, or under 5 if that zero is sharp. The strongest peak of energy loss can lie far higher. Over 8 eV ε₁ often grazes zero, so the plasmon can be many eV wide, and another zero could have counted. Its energy hasn't been tested against measurement."], "caution": "Some of these results are doubtful; see the notes after them.", "values": {"unscreened_plasma_energy_of_free_electrons_eV": 4.6, "least_unscreened_plasma_energy_over_polarisations_eV": 1.13, "polarisation_of_plasmon_and_onset": "along c", "lowest_plasmon_eV": 21.52, "interband_onset_eV": null, "reflectance_percent": {"450 nm": 51, "550 nm": 52, "633 nm": 52, "650 nm": 51}, "permittivity_at_633_nm": {"ε1": 18, "ε2": 24}, "interband_ε2": {"0.5 eV": 15, "0.75 eV": 11, "1 eV": 9.8, "1.25 eV": 12, "1.5 eV": 13, "2 eV": 24, "3 eV": 22, "5 eV": 13}, "colour_CIELAB": {"L*": 77, "a*": 0, "b*": 1, "C*": 1}, "sunlight_absorbed_by_an_opaque_piece_percent": 44, "daylight_through_a_10_nm_film_percent": 18, "width_of_hyperbolic_range_eV": 1.25, "absorption_of_a_small_sphere_in_water_um2_per_um3": {"400 to 700 nm": 10, "700 to 1350 nm": 3.7}, "mean_interband_ε2_from_800_to_2500_nm": 12}, "structure": {"cell": {"a": 9.273, "c": 3.252}, "sites": [["Sc", "4g", 0.1756, 0.6756, 0], ["Ta", "2a", 0, 0, 0], ["Ir", "2c", 0, 0.5, 0.5], ["Ir", "8j", 0.0717, 0.2185, 0.5], ["B", "4g", 0.3812, 0.8812, 0]], "relaxed_in": "r²SCAN", "starting_structure": "a calculated one from the Alexandria database"}, "ground_state": {"method": "r²SCAN", "program": "dft", "energy_above_hull_meV_per_atom": 24, "magnetic_order": "none"}, "notes_on_the_results": {"notes": ["The free electrons' plasma energy is 4.60 eV (1.1 across c and 7.8 along c). The plasmon is given for light polarised along c, where the crystal conducts best. That polarisation's ε₁ first rises through zero at 1.79 eV, but with an ε₂ of 8.8 that is too damped to count as a plasmon. The lowest zero that is sharp, or has little loss, is the plasmon at 21.52 eV.", "Up to 8 eV, the mean ε₂ of the transitions between bands has a local peak of 24 at 2.1 eV. For light polarised along c, the ε₂ of the transitions between bands is already over 1 at 0.3 eV, the lowest energy that is looked at, so no onset is given. A clear window, in which it stays under 1 just above the plasmon, is looked for only where the plasmon lies under 5 eV.", "At 633 nm, by axis, ε is 26 + 29i across c and 2.1 + 14i along c. Depending on the polarisation, it reflects 55% across c and 45% along c, a contrast of 11 points by the unrounded values.", "Between 0.5 and 5 eV, a small sphere of it in water absorbs with its most prominent peak at 1.69 eV, where its cross-section for each volume is 10 μm² per μm³ and ε is −4.0 + 7.1i for the polarisation that absorbs most. By 5 eV that cross-section has risen further, to 39. The sphere's plasmon needs ε₁ near −3.5 and a small ε₂.", "From 0.38 eV to 1.63 eV the crystal is hyperbolic: ε₁ is negative for one polarisation and positive for another, and in both larger in size than ε₂. The loss matters least at 0.88 eV, where ε is 29 + 9.3i across c and −71 + 15i along c. Its lower end is set by the positive ε₁, and just beyond it ε is 20 + 20i across c. Its upper end is set by the negative ε₁, and just beyond it ε is −6.3 + 6.6i along c.", "Its free electrons move almost only along one direction. Such a metal often opens a gap by a Peierls distortion, which needs a larger cell or less symmetry than the relaxation allows."]}, "run_times": {"this_property": ["r²SCAN single point with independent-particle optics (20 atoms, 224 k-points, 112-point k-mesh for the optics, 301 bands, k·p interpolation between the k-points): 7.0 min on 4 vCPUs (Intel Xeon)."]}}